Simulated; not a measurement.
{"formula": "Ag2MoI4O14", "space_group": "C2/c", "property": "relaxed structure and ground state", "method": {"name": "PBE", "program": "dft", "in_general": "The crystal is relaxed with density functional theory in a plane-wave PAW code, using PBE, a GGA functional, with spin. DFT starts from a learned potential's guess (PET-MAD or PET-OMat) where that lies near the starting structure, and from the starting structure too where the guess goes far. A few collinear magnetic orders are tried wherever a moment survives, and the relaxation keeps the starting symmetry unless such an order lowers it. All this is at 0 K, for perfectly ordered crystals, without zero-point energy, spin–orbit coupling, a Hubbard U or long-range dispersion forces."}, "structure": {"cell": {"a": 12.722, "b": 5.898, "c": 17.789, "beta": 98.25}, "sites": [["Ag", "8f", 0.1655, 0.009, 0.4579], ["Mo", "4e", 0, 0.9217, 0.25], ["I", "8f", 0.0452, 0.405, 0.5875], ["I", "8f", 0.2087, 0.4988, 0.827], ["O", "8f", 0.012, 0.1533, 0.8583], ["O", "8f", 0.0463, 0.3016, 0.9974], ["O", "8f", 0.1083, 0.101, 0.2551], ["O", "8f", 0.1152, 0.3701, 0.7477], ["O", "8f", 0.1143, 0.3908, 0.3878], ["O", "8f", 0.1649, 0.2514, 0.5673], ["O", "8f", 0.2417, 0.2521, 0.1196]], "relaxed_in": "PBE", "starting_structure": "a measured one from the Crystallography Open Database", "before_relaxation": {"space_group": "C2/c", "cell": {"a": 12.629, "b": 5.703, "c": 17.521, "beta": 99.78}, "sites": [["Ag", "8f", 0.1768, 0.0036, 0.461], ["Mo", "4e", 0, 0.9341, 0.25], ["I", "8f", 0.0413, 0.3962, 0.5886], ["I", "8f", 0.213, 0.4908, 0.8254], ["O", "8f", 0.0134, 0.1367, 0.8604], ["O", "8f", 0.0485, 0.3008, 0.9992], ["O", "8f", 0.1087, 0.1181, 0.2569], ["O", "8f", 0.1119, 0.3606, 0.7482], ["O", "8f", 0.127, 0.4086, 0.3911], ["O", "8f", 0.1612, 0.2468, 0.571], ["O", "8f", 0.2321, 0.2707, 0.1258]]}}, "values": {"volume_Å3_per_atom": 15.73, "density_g_per_cm3": 5.25, "formation_energy_eV_per_atom": -0.561, "band_gap_eV": 1.86, "least_direct_gap_eV": 1.93, "magnetic_order": "none"}, "measured": ["Measured at an unlisted temperature: a = 12.629 Å, b = 5.703 Å, c = 17.521 Å and β = 99.78° (Sun et al., Dalton Transactions, 2009; COD 7024506). The relaxed volume is 6.2% larger. In the measured cell, the relaxed fractional coordinates put every atom within 0.21 Å of its measured place."], "notes_on_the_results": {"notes": ["Relaxed Ag₂MoO₂(IO₃)₄: space group C2/c, 42 atoms in the primitive cell, 15.73 Å³ per atom, 5.25 g/cm³", "Neighbours: Ag has 6 O at 2.42 to 2.67 Å [distorted AgO₆ trigonal prism]. Mo has 6 O (2 at 1.73, 2 at 1.96 and 2 at 2.26 Å, the nearest two 105° apart) [MoO₆ octahedron, uneven bonds, angles 77 to 105°]. I1 has 5 O (3 at 1.85 to 1.97 and 2 at 2.36 to 2.45 Å). I2 has 3 O (1 at 1.82, 1 at 1.85 and 1 at 1.87 Å) [IO₃ trigonal pyramid]. O1 has 1 Mo at 1.96 Å, 1 I at 1.97 Å (Mo–O–I 132°) and 1 Ag at 2.62 Å. O2 and O5 have 2 I (1 at 1.85 to 1.87 and 1 at 2.36 to 2.45 Å) and 1 Ag at 2.54 to 2.61 Å. O3 has 1 Mo at 1.73 Å. O4 has 1 I at 1.87 Å and 1 Mo at 2.26 Å (I–O–Mo 130°). O6 has 1 I at 1.85 Å and 2 Ag at 2.42 and 2.67 Å. O7 has 1 I at 1.82 Å and 1 Ag at 2.46 Å (I–O–Ag 129°). The shortest Ag–Ag distance is 3.75 Å.", "Formation energy: −0.561 eV per atom, from fcc Ag (space group Fm-3m), bcc Mo (space group Im-3m), solid I₂ (space group Cmce) and O₂ molecules.", "Magnetism: no moments survive from a start with parallel spins.", "Band gap (PBE): 1.86 eV, indirect, from the zone-boundary point k = (1, 0, 0) to the zone-boundary point k = (0.5, 0.5, 0). The least direct gap is 1.93 eV, at the zone-boundary point k = (1, 0, 0). Here k is in the reciprocal axes of the conventional cell."]}, "run_times": {"this_calculation": ["The learned potential PET-MAD, first guess at the structure, which DFT may not use (42 atoms): 20 s on 4 vCPUs (AMD EPYC).", "PBE single point (42 atoms, 15 k-points, spin-polarised): 97 s on 4 vCPUs (Intel Xeon).", "PBE relaxation, 2 runs (42 atoms): 20 s (15 k-points, 12 steps) and 23 s (60 k-points, 2 steps) on 16 vCPUs (AMD EPYC).", "PBE single point with band energies, 2 runs (42 atoms, 15 k-points): 11 s (bands at 29 k-points) and 91 s (bands at 52 k-points) on 16 vCPUs.", "Together these used 46 vCPU-minutes."]}}